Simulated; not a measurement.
{"formula": "Nd2(SO4)3", "space_group": "C2/c", "property": "effective masses", "method": {"name": "r²SCAN without spin–orbit coupling or phonons, as the bare bands' conductivity masses, averaged over each edge's carriers at 300 K", "program": "Our DFT code and BoltzTraP2 26.3.1"}, "notes": ["A carrier's mass is the harmonic mean over directions.", "The distance to the next band is the least at one k-point, among the states within 0.1 eV of the edge.", "Real 4f levels, which are left out, can lie within the gap, and then take the place of a band edge.", "Coordinates of k are in the reciprocal axes of the conventional cell.", "The remaining notes are on the crystal's structure and ground state.", "Nd is calculated as trivalent, with its 4f electrons held in the core, so their moment and levels are left out. Its PAW file is pslibrary's, regenerated with an added f projector that was set by agreement with VASP.", "The gap in r²SCAN is usually too narrow, but the 4f levels that are left out, above all Pr's and Tb's, can really lie inside a wide gap, and make the real one narrower still."], "caution": "Some of these results are doubtful; see the notes after them.", "structure": {"cell": {"a": 21.549, "b": 6.698, "c": 6.941, "beta": 106.97}, "sites": [["Nd", "8f", 0.1318, 0.1452, 0.1323], ["S", "4e", 0, 0.1668, 0.25], ["S", "8f", 0.1836, 0.3164, 0.6801], ["O", "8f", 0.0235, 0.2861, 0.1088], ["O", "8f", 0.0558, 0.036, 0.3561], ["O", "8f", 0.1476, 0.4968, 0.1272], ["O", "8f", 0.1525, 0.1893, 0.8047], ["O", "8f", 0.1775, 0.1939, 0.4974], ["O", "8f", 0.2489, 0.1471, 0.2091]], "relaxed_in": "r²SCAN", "starting_structure": "a measured one from the Crystallography Open Database"}, "values": {"electron_mass_mₑ": 2.3, "electron_masses_by_direction_mₑ": {"along b": 1.1, "at 22° from [101]": 4.3, "at 24° from c": 8.4}, "electron_density_of_states_mass_mₑ": 4.0, "effective_density_of_conduction_states_at_300_K_per_cm3": 2e+20, "conduction_bottom_at": "Γ", "distance_to_the_next_conduction_band_eV": 0.0, "hole_mass_mₑ": 9.4, "hole_masses_by_direction_mₑ": {"normal to the ab plane": 5.2, "along a": 11, "along b": 29}, "hole_density_of_states_mass_mₑ": 10, "effective_density_of_valence_states_at_300_K_per_cm3": 8e+20, "valence_top_at": "near k = (0, 0.41, 0)", "distance_to_the_next_valence_band_eV": 0.0}, "ground_state": {"method": "r²SCAN", "program": "our DFT code", "energy_above_hull_meV_per_atom": 0, "magnetic_order_without_4f_moments": "none"}, "notes_on_the_results": {"notes": ["The remaining notes are on the crystal's structure and ground state.", "Learned potentials relaxed some other structures of this formula and put them higher, and DFT didn't calculate them, so one may still be lower."], "on_the_method": {"known_error": "We have no test on bands as narrow as its holes', whose masses depend strongly on the functional, and whose real carriers often hop as small polarons."}}, "run_times": {"this_property": ["Our DFT code, r²SCAN single point with band energies, 5 runs (34 atoms, 24 k-points): from 16 s (bands at 37 k-points) to 69 s (bands at 260 k-points) on 16 vCPUs (AMD EPYC), summing to 3.6 min.", "Our DFT code, r²SCAN single point with band energies (34 atoms, 24 k-points, bands at 2 k-points): 16 s on 4 vCPUs (AMD EPYC).", "BoltzTraP2, band interpolation and Boltzmann transport (34 atoms, 16 bands, 357 irreducible k-points): 9 s on 4 vCPUs (AMD EPYC).", "Together these used 59 vCPU-minutes."]}}